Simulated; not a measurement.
{"formula": "SrRu2O6", "space_group": "P6_3/mcm", "property": "lattice thermal conductivity", "of": {"temperature_K": 300}, "method": {"name": "the phonons' Boltzmann equation with three-phonon, four-phonon and isotope scattering but none by spins, and wave-like tunnelling between branches, on forces from r²SCAN", "program": "The DFT code, phono3py 4.13 and FourPhonon 1.3, with our own scripts for the force constants", "known_error": "In our test of r²SCAN near 300 K on 44 crystals that are bonded in three dimensions, it lay typically 13% above single crystals' measured values and 50% above polycrystals', and one in ten was off by a factor of 2. None of those was a metal or a magnet, or held hydrogen."}, "notes": ["The crystal is taken as perfectly ordered, and any mixing of its elements on one kind of site, as in a solid solution, would usually lower the conductivity, and greatly if their masses differ widely.", "The conductivity is a mean over directions, for the perfect lattice as it is at 0 K, whether or not that survives to this temperature.", "The force constants were fitted to the forces in 52 randomly displaced supercells, with Born charges found by perturbation theory with PBEsol+U, on the crystal as relaxed in that, with a U of 3.5 eV on Ru.", "The forces are those of the antiferromagnetic state that was calculated, at 0 K. Heat that the spins carry is left out, and so is their scattering of phonons. That scattering would lower the lattice's part, above all where the spins are disordered. In our test at 300 K, MnF₂, MnO and MnTe, and NiO and Fe₂O₃ with a U, came out at 0.7 to 1.4 times their measured conductivities, but Cr₂O₃ at 3.4 times.", "The strongest bonds set the cubic forces' share, which says little of a loosely held atom.", "The carriers' medians are weighted by the heat that each mode carries, and that of the free path needn't be the product of the other two. These medians follow whichever modes still carry the heat, so more scattering can raise them.", "Branches are counted from the lowest at each wavevector.", "The phonons' mesh has 405 wavevectors, and a listed mode's share of the heat is that of all its equivalent wavevectors together. The modes nearest Γ also stand for the longer waves that the mesh misses, so their shares, and those of the lowest frequencies, depend on the mesh.", "Tunnelling between branches is in the conductivity, and is left out of the shares of the heat and of the medians.", "The grains' walls are taken to scatter every phonon. The values by axis within one grain have the bulk crystal's tunnelling.", "The heat capacity and the diffusivity too are the vibrations' alone.", "Wavevectors q are in the reciprocal axes of the conventional cell.", "The remaining notes are on the crystal's structure and ground state.", "r²SCAN can choose the wrong magnetic order, or give one to a crystal that really has none."], "caution": "Some of these results are doubtful; see the notes after them.", "values": {"conductivity_W_per_m_K": 7.5, "conductivity_by_axis_W_per_m_K": {"a": 8.9, "b": 8.9, "c": 4.7}, "isotopically_pure_conductivity_W_per_m_K": 7.6, "conductivity_in_100_nm_grains_W_per_m_K": 5.2, "conductivity_by_axis_within_one_100_nm_grain_W_per_m_K": {"a": 6.3, "b": 6.3, "c": 3.1}, "frequency_below_which_heat_is_carried_in_100_nm_grains_cm-1": {"50%": 81, "90%": 281}, "percent_of_heat_by_the_lowest_three_branches_in_100_nm_grains": 45, "lattice_thermal_diffusivity_mm2_per_s": 3.3, "isochoric_heat_capacity_MJ_per_m3_K": 2.29, "heat_carriers": {"median_free_path_nm": 25, "median_speed_km_per_s": 2.6, "median_lifetime_ps": 9.6, "percent_of_heat_capacity_that_carries_half_the_heat": 2.2}, "frequency_below_which_heat_is_carried_cm-1": {"50%": 66, "90%": 196}, "percent_of_heat_by_frequency_cm-1": {"0 to 50": 26, "50 to 100": 47, "100 to 150": 10, "150 to 200": 7, "200 to 250": 1, "250 to 300": 4, "over 300": 4}, "percent_of_heat_by_branch": {"1": 14, "2": 25, "3": 18, "4": 8, "5": 10, "6": 3, "7 to 54": 23}, "modes_that_carry_the_most_heat": [{"branch": 3, "at": "q = (1/9, 0, 0)", "equivalent_wavevectors": 6, "frequency_cm-1": 52, "speed_km_per_s": 6.1, "lifetime_ps": 28, "percent_of_heat": 7.1}, {"branch": 2, "at": "q = (1/9, 0, 0)", "equivalent_wavevectors": 6, "frequency_cm-1": 24, "speed_km_per_s": 2.7, "lifetime_ps": 120, "percent_of_heat": 5.8}, {"branch": 3, "at": "q = (1/9, 0, 1/5)", "equivalent_wavevectors": 12, "frequency_cm-1": 56, "speed_km_per_s": 5.0, "lifetime_ps": 14, "percent_of_heat": 3.9}, {"branch": 2, "at": "q = (1/9, 0, 2/5)", "equivalent_wavevectors": 12, "frequency_cm-1": 41, "speed_km_per_s": 2.7, "lifetime_ps": 50, "percent_of_heat": 3.0}, {"branch": 2, "at": "q = (1/9, 0, 1/5)", "equivalent_wavevectors": 12, "frequency_cm-1": 28, "speed_km_per_s": 2.7, "lifetime_ps": 38, "percent_of_heat": 2.9}, {"branch": 1, "at": "q = (1/9, 0, 1/5)", "equivalent_wavevectors": 12, "frequency_cm-1": 27, "speed_km_per_s": 2.6, "lifetime_ps": 38, "percent_of_heat": 2.9}, {"branch": 3, "at": "q = (0, 0, 1/5)", "equivalent_wavevectors": 2, "frequency_cm-1": 28, "speed_km_per_s": 4.4, "lifetime_ps": 64, "percent_of_heat": 2.2}, {"branch": 2, "at": "q = (1/9, 1/9, 1/5)", "equivalent_wavevectors": 12, "frequency_cm-1": 44, "speed_km_per_s": 2.8, "lifetime_ps": 25, "percent_of_heat": 1.7}], "heat_capacity_weighted_anharmonic_linewidth_percent_of_frequency": 1.3, "cubic_forces_at_classical_thermal_displacements_percent_of_harmonic": 16, "four_phonon_percent_of_heat_carrying_phonons_scattering": 5, "tunnelling_percent_of_conductivity": 4}, "structure": {"cell": {"a": 5.203, "c": 10.598}, "sites": [["Sr", "2a", 0, 0, 0.25], ["Ru", "4d", "1/3", "2/3", 0], ["O", "12k", 0.3779, 0, 0.0994]], "relaxed_in": "r²SCAN", "starting_structure": "a calculated one from the Open Quantum Materials Database"}, "ground_state": {"method": "r²SCAN", "program": "dft", "energy_above_hull_meV_per_atom": 0, "magnetic_order": "antiferromagnetic"}, "notes_on_the_results": {"notes": ["The conductivity would be 5% higher without four-phonon scattering, and unchanged in the relaxation-time approximation.", "Our own correction for the longest sound waves, which phono3py's mesh samples poorly, gives 11% of the conductivity.", "Tunnelling isn't calculated again for the mean values without four-phonon scattering, with one isotope of each element and in grains, but is held at 0.28 W/(m K).", "By the fitted force constants, the lowest optical mode at Γ is 58 cm⁻¹, moving the atoms mostly perpendicular to c, with 68% of its kinetic energy on Ru and 32% on O; and the lowest mode of the waves that double the cell, at A, is 37 cm⁻¹, moving the atoms mostly perpendicular to c, with 57% of its kinetic energy on Ru, 27% on O and 16% on Sr. Under 40 cm⁻¹ the fit can be off by tens of cm⁻¹, and can hide a weak instability.", "A separate calculation of its harmonic spectrum, by frozen waves, found no imaginary mode at its own wavevectors.", "The remaining notes are on the crystal's structure and ground state.", "Without a U, the gap in r²SCAN of a compound with moments on an open d shell can be several times too narrow.", "The ground state leaves out spin–orbit coupling, which is strong on Ru, and can change or remove the moments, and with them the order and any gap."]}, "run_times": {"this_property": ["Drawing of randomly displaced supercells: 2 s on 4 vCPUs (AMD EPYC).", "r²SCAN single point, 56 runs (spin-polarised): from 17 s (54 atoms, 2×2×2 k-mesh) to 89 s (90 atoms, 12 k-points) on 16 vCPUs (AMD EPYC), summing to 40 min.", "PBEsol+U single point, 2 runs (18 atoms, spin-polarised): 15 s (75 k-points) and 34 s (196 k-points) on 4 vCPUs (AMD EPYC).", "PBEsol+U relaxation (18 atoms, 75 k-points, spin-polarised, 6 steps): 14 s on 16 vCPUs (AMD EPYC).", "PBEsol+U single point with band energies, 2 runs (18 atoms, 196 k-points, spin-polarised): 16 s (bands at 27 k-points) and 19 s (bands at 37 k-points) on 16 vCPUs (AMD EPYC).", "PBEsol+U single point with band energies (18 atoms, 196 k-points, bands at 13 k-points, spin-polarised): 49 s on 4 vCPUs (AMD EPYC).", "PBEsol+U DFPT permittivity and Born charges with their ground state (18 atoms, 108 k-points, 256-point k-mesh for the field's response in a reduced basis, spin-polarised): 3.0 min on 16 vCPUs (AMD EPYC).", "phono3py and FourPhonon, phonon Boltzmann transport with three-phonon scattering and randomly sampled four-phonon processes, after a fit of force constants to given forces (18 atoms, 405 three-phonon q-points): 3.1 min on 16 vCPUs (Intel Xeon).", "Together these used 13 vCPU-hours."]}}